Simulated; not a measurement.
{"formula": "Y2ZrZn3", "space_group": "P-3m1", "property": "magnetic ordering temperature, exchange couplings and magnons", "method": {"name": "r²SCAN linear response, with a classical Monte Carlo", "program": "The DFT code and UppASD 6.0.2"}, "notes": ["The spins are turned slightly, with all the electrons free to relax, and the energy is mapped on E = −Σ J e·e over pairs of unit vectors, so a positive J favours parallel spins.", "The model leaves out anisotropy, which can hold a collinear order against a small gain.", "The Curie–Weiss temperature is much rougher than an ordering temperature, and can have the wrong sign where couplings compete.", "A coupling's neighbours are the number of such pairs that an atom of its first site has, on average.", "The remaining notes are on the crystal's structure and ground state.", "r²SCAN can give a metal moments that are too large, or that the real one lacks, and can choose the wrong order."], "caution": "Some of these results are doubtful; see the notes after them.", "values": {"neel_temperature_K": null, "mean_field_temperature_K": null, "curie_weiss_temperature_K": -200, "model_keeps_the_order": false, "magnon_bandwidth_meV": null, "mean_spins_with_what_they_induce_μB": {"Zr": 1.3}, "chief_couplings": [{"pair": "Zr–Zr", "distance_Å": 4.92, "neighbours": 4, "spins": "opposed", "J_meV": -11.0}, {"pair": "Zr–Zr", "distance_Å": 4.92, "neighbours": 2, "spins": "parallel", "J_meV": -7.0}, {"pair": "Zr–Zr", "distance_Å": 6.05, "neighbours": 2, "spins": "opposed", "J_meV": -11.4}, {"pair": "Zr–Zr", "distance_Å": 7.8, "neighbours": 4, "spins": "parallel", "J_meV": 3.0}, {"pair": "Zr–Zr", "distance_Å": 7.8, "neighbours": 8, "spins": "half opposed", "J_meV": 2.1}, {"pair": "Zr–Zr", "distance_Å": 8.53, "neighbours": 2, "spins": "parallel", "J_meV": -0.8}, {"pair": "Zr–Zr", "distance_Å": 8.53, "neighbours": 4, "spins": "opposed", "J_meV": 0.3}, {"pair": "Zr–Zr", "distance_Å": 9.85, "neighbours": 4, "spins": "parallel", "J_meV": -0.8}, {"pair": "Zr–Zr", "distance_Å": 9.85, "neighbours": 2, "spins": "parallel", "J_meV": 0.3}, {"pair": "Zr–Zr", "distance_Å": 10.45, "neighbours": 6, "spins": "33% opposed", "J_meV": 0.8}, {"pair": "Zr–Zr", "distance_Å": 10.45, "neighbours": 4, "spins": "parallel", "J_meV": -0.7}, {"pair": "Zr–Zr", "distance_Å": 10.45, "neighbours": 2, "spins": "opposed", "J_meV": 0.3}]}, "structure": {"cell": {"a": 4.923, "c": 6.046}, "sites": [["Y", "2d", "1/3", "2/3", 0.3221], ["Zr", "1a", 0, 0, 0], ["Zn", "1b", 0, 0, 0.5], ["Zn", "2d", "1/3", "2/3", 0.8338]], "relaxed_in": "r²SCAN", "starting_structure": "a calculated one from the Alexandria database"}, "ground_state": {"method": "r²SCAN", "program": "dft", "energy_above_hull_meV_per_atom": 49, "magnetic_order": "antiferromagnetic"}, "notes_on_the_results": {"notes": ["In this calculation it is a metal.", "All of one atom's couplings add up to: Zr +57.8 meV. In such a sum each counts as positive where it favours this order. The model fades them out between 12 and 24 Å, and each sum is of the faded ones, though the chief couplings are given whole. Pairs that the crystal's symmetry relates have different couplings in this order, which no Heisenberg model on a rigid lattice would give. One cause may be that the order strains the cell, so that the pairs' lengths differ from those listed by up to 0.03 Å. The couplings are therefore averaged, and then add up to: Zr +52.8 meV. In the model, parallel spins lie 52 meV per spin above this order, with the structure held.", "Cooled in UppASD, the model ends in a spiral or canted state, 6.2 meV per spin below this order. That gain is 19.1% of the cooled state's energy. In that state the Zr–Zr pairs at 4.92 Å that are parallel in this order have a mean cosine of −0.50, and the Zr–Zr pairs at 4.92 Å that are opposed in this order have a mean cosine of −0.50. That is for the averaged couplings. With those that were calculated, a small turn lowers this order's energy markedly, so a canted state or another order may lie lower.", "In a classical Monte Carlo (UppASD) the cooled state orders at 162 K, against 253 K in mean field. Since that state isn't the collinear order that was calculated, neither of its temperatures is given as a value. Couplings from small turns may not hold so far from the calculated order, so they suggest only that turning some spins would lower it.", "The response is on a k-mesh of 360 points, with a smearing of 0.1 eV.", "A metal's distant couplings converge slowly. In our test on 142 metals of up to 16 atoms, by the force theorem, a k-mesh 1.5 times as fine, with the couplings faded out by 36 Å, changed the mean-field temperature by a median 1%. It changed those stiffnesses and magnon speeds that we would give as values by a median 3%, and one in ten by over 14%, and it reversed the order's stability against small turns in 9 of the metals.", "The remaining notes are on the crystal's structure and ground state.", "In its magnetic order, a distortion strains the crystal by up to 0.3% and shifts atoms by up to 0.01 Å, which is averaged out in the structure that is given."]}, "run_times": {"this_property": ["r²SCAN single point (12 atoms, 72 k-points, spin-polarised, light settings): 14 s on 4 vCPUs (AMD EPYC).", "r²SCAN single point with exchange couplings (12 atoms, 360 k-points, spin-polarised): 13 min on 16 vCPUs (Intel Xeon).", "UppASD, classical Heisenberg Monte Carlo temperature scan with the model's ground state (2 spins and 450 couplings per cell, supercells of some thousands of spins): 4.2 min on 2 vCPUs (AMD EPYC).", "Together these used 3.7 vCPU-hours."]}}